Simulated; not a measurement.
{"material": "Mg₂Er on AlGaN₂(0001)", "family": "contacts to nitride semiconductors", "design": {"semiconductor": "AlGaN2", "face": "(0001)", "contact": "Mg2Er"}, "name": "Mg₂Er on AlGaN₂(0001)", "semiconductor": "AlGaN2", "semiconductor_face": "(0001)", "contact": "Mg2Er", "contact_structure": "relaxed from COD 1524755", "contact_space_group": "P6_3/mmc", "spin": "none, so any magnetic order is left out", "terminating_element": null, "segregated_element": null, "method": "Periodic cells of alternating semiconductor and contact, each with two interfaces and its own orientation of the contact, which takes the strain. The learned potential PET-MAD chose each cell's endings and arrangement. Our DFT code then relaxed all but the semiconductor's middle in r²SCAN (PAW, 480 eV). That build's own runs of the bulk crystals set its energies and levels against tables of the crystals' lattices, energies of formation and HSE06 band edges. A barrier joins r²SCAN's Fermi level to the bulk's HSE06 band edges through the electrostatic potential in that middle, with spin–orbit coupling in the valence edge. It is the named face's, and the interface energy is the mean of that face's and the opposite one's. The interface energy is against the bulk semiconductor and the strained contact, whose strain energy is the learned potential's, at the chemical potentials given, which are in the middle of any range that is left free, and against the pure element for any added atoms. That with no reservoir has each cell at the potentials that favour it least, of those that the two crystals allow with the difference between the two mixed elements held as given. A relaxation has settled once its forces are under 0.12 eV/Å and the next step promises under 0.03 eV, or once they are under 0.35 eV/Å and two steps have gained under 0.03 eV.", "check_against_measurements": {"summary": "This method failed its comparison with measurements on such contacts. Against published electron barriers of 13 contacts on GaN and AlN, it was 1.16 eV off (root mean square), though studies of n-type and p-type layers differ by more than that among themselves. Within one study, the difference between two contacts was 1.00 eV off, which is worse than the 0.42 eV of predicting none. AlGaN₂, BN, most compounds and interface energies are unchecked. That comparison came before the search was made to favour stoichiometric faces, and a rerun of most of its cases was still worse than predicting none. The calculated gaps of GaN and AlN are 3.15 and 5.61 eV, against a measured 3.43 (Liu et al., MRS Proceedings) and 6.02 (Physical Review B 82, 075208, 2010). So these values are this method's, and aren't known to be a real contact's.", "properties": {}}, "notes": ["across this face the ordered alloy is a stack of pure planes, and each face is tried with only three of its four endings, so which parent compound's layer the contact meets, and a surplus of up to a plane, needn't be a preference", "on this polar face the barrier is rough, as the potential's slope in the semiconductor's middle is followed in a straight line to the face", "the 4f electrons of Er are held in the core, as for a trivalent atom", "every interface is clean and at 0 K; the search lets the outer 3 to 4 Å of each crystal mix, which for a reactive metal can take up most or all of the contact, as that may be only 11 Å thick", "the search is short and can miss the lowest arrangement, and the barriers have no image lowering or band bending", "the k-mesh is shifted to leave out the zone's centre, so states at a band's very edge aren't sampled; a negative barrier means that the Fermi level lies in the band, and its size is rough", "VASP supplied the band edges' small steps from the k-mesh to the true extrema, and the spin–orbit shift", "the learned potential was given Y in place of Er", "the two mixed elements' chemical potentials differ as the energies of formation of AlN and GaN do, or as nearly as the contact allows", "in choosing the cells, any more or less N than a stoichiometric face has was priced at whichever end of the semiconductor's range of chemical potentials favours it least", "AlGaN₂ is an ordered crystal, which stands for the alloy with equal parts", "the search could add or remove outer atoms, so the element that meets the contact needn't be the one that usually ends this face"], "caution": "Some of these results are doubtful; see the notes after them.", "electron_barrier_eV": 1.9, "hole_barrier_eV": 2.29, "hse06_band_gap_eV": 4.18, "interface_energy_J_per_m2": -0.6, "interface_energy_with_no_reservoir_J_per_m2": 0.1, "values_are": "means over the cells", "cells_without_a_result": 0, "barrier_standard_error_eV": 0.27, "barrier_standard_error_is": "from the 0.27 eV by which such a contact's cells usually scatter", "chemical_potentials_against_the_elements_eV": {"Al": -2.6, "Ga": -0.65, "N": -0.65, "Mg": -0.06, "Er": -0.12}, "cells": [{"contact_face": "(0001)", "contact_strains_percent": [4.8, 4.8], "area_angstrom2": 34.3, "formula": "Al16Er10Ga16Mg13N36", "electron_barrier_eV": 1.9, "hole_barrier_eV": 2.29, "interface_energy_J_per_m2": -0.6, "rough_electron_barrier_at_the_opposite_face_eV": 0.9, "k_mesh": [6, 6, 1], "largest_force_eV_per_angstrom": 0.266, "relaxation_settled": true, "thickest_mixed_layer_angstrom": 1.1, "contact_atoms": 23, "contact_atoms_over_3.6_angstrom_from_the_semiconductors": 12, "structure_from_the_learned_potential": {"lattice_angstrom": [[6.291, 0.0, 0.0], [-3.145, 5.448, 0.0], [1.325, -1.972, 40.25]], "species": ["Mg", "Mg", "Mg", "N", "Er", "Mg", "Er", "N", "N", "N", "N", "Ga", "Ga", "Ga", "Ga", "N", "N", "N", "N", "Al", "Al", "Al", "Al", "N", "N", "N", "N", "Ga", "Ga", "Ga", "Ga", "N", "N", "N", "N", "Al", "Al", "Al", "Al", "N", "N", "N", "N", "Ga", "Ga", "Ga", "Ga", "N", "N", "N", "N", "Al", "Al", "Al", "Al", "N", "N", "N", "N", "Ga", "Ga", "Ga", "Ga", "Al", "Al", "Al", "N", "N", "N", "N", "Al", "Er", "N", "Er", "N", "N", "Er", "Mg", "Er", "Mg", "Mg", "Mg", "Er", "Mg", "Er", "Mg", "Mg", "Mg", "Er", "Mg", "Er"], "cartesian_positions_angstrom": [[0.253, 1.933, -15.093], [-1.265, 4.692, -15.033], [3.318, 1.959, -14.979], [-0.489, 1.207, -13.351], [1.662, 4.904, -12.652], [-1.468, 2.829, -12.55], [1.449, 1.045, -12.186], [3.164, 0.009, -10.687], [1.554, 2.718, -10.615], [3.141, 5.43, -10.616], [-1.57, 2.731, -10.509], [-1.56, 4.52, -9.869], [3.177, 1.828, -9.866], [1.558, 4.517, -9.812], [-0.049, 1.824, -9.82], [3.142, 1.813, -7.917], [-1.567, 4.548, -7.919], [1.571, 4.538, -7.897], [-0.0, 1.812, -7.894], [4.714, 2.728, -7.317], [-3.138, 5.446, -7.309], [3.14, 0.005, -7.308], [1.574, 2.714, -7.307], [-0.001, -0.001, -5.434], [-1.576, 2.726, -5.439], [3.144, 0.002, -5.432], [1.572, 2.724, -5.433], [1.572, 4.54, -4.755], [3.145, 1.818, -4.754], [-1.573, 4.54, -4.754], [-0.003, 1.817, -4.757], [1.573, 4.54, -2.798], [3.145, 1.816, -2.798], [-1.573, 4.54, -2.798], [0.0, 1.816, -2.798], [0.0, 0.0, -2.226], [-1.573, 2.724, -2.226], [3.145, 0.0, -2.226], [1.573, 2.724, -2.226], [0.0, 0.0, -0.334], [-1.573, 2.724, -0.334], [3.145, 0.0, -0.334], [1.573, 2.724, -0.334], [1.573, 4.54, 0.334], [3.145, 1.816, 0.334], [-1.573, 4.54, 0.334], [0.0, 1.816, 0.334], [1.573, 4.54, 2.3], [3.145, 1.816, 2.3], [-1.573, 4.54, 2.3], [0.0, 1.816, 2.3], [0.0, 0.0, 2.872], [-1.573, 2.724, 2.872], [3.145, 0.0, 2.872], [1.573, 2.724, 2.872], [-0.009, -0.037, 5.001], [-1.562, 2.728, 4.75], [3.14, 0.043, 4.791], [1.556, 2.735, 4.734], [1.47, 4.496, 5.426], [3.134, 1.866, 5.561], [-1.489, 4.501, 5.411], [0.007, 1.861, 5.368], [3.137, 5.365, 7.32], [4.561, 2.462, 7.738], [1.858, 2.451, 7.747], [0.04, 1.761, 7.438], [-1.582, 4.411, 7.569], [1.572, 4.399, 7.558], [3.258, 1.669, 8.886], [0.006, 5.093, 8.476], [0.622, -0.934, 10.484], [-0.232, 4.516, 10.258], [3.786, 1.056, 11.047], [-0.234, 0.923, 11.274], [2.888, 2.992, 11.89], [0.625, 2.947, 11.646], [-0.162, 0.498, 13.337], [3.25, 2.729, 14.048], [0.06, 2.7, 15.487], [1.618, -0.07, 15.69], [4.648, -0.101, 15.71], [3.144, 2.666, 17.513], [-0.006, 0.897, 18.07], [-0.01, 4.478, 18.634], [3.148, 4.441, 20.466], [1.613, 1.794, 20.49], [4.663, 1.797, 20.476], [-0.001, 4.492, 22.272], [-0.03, 0.86, 22.847], [3.153, 2.67, 23.522]]}, "structure_relaxed_in_r2scan": {"lattice_angstrom": [[6.291, 0.0, 0.0], [-3.145, 5.448, 0.0], [1.493, -1.854, 40.176]], "species": ["Mg", "Mg", "Mg", "N", "Er", "Mg", "Er", "N", "N", "N", "N", "Ga", "Ga", "Ga", "Ga", "N", "N", "N", "N", "Al", "Al", "Al", "Al", "N", "N", "N", "N", "Ga", "Ga", "Ga", "Ga", "N", "N", "N", "N", "Al", "Al", "Al", "Al", "N", "N", "N", "N", "Ga", "Ga", "Ga", "Ga", "N", "N", "N", "N", "Al", "Al", "Al", "Al", "N", "N", "N", "N", "Ga", "Ga", "Ga", "Ga", "Al", "Al", "Al", "N", "N", "N", "N", "Al", "Er", "N", "Er", "N", "N", "Er", "Mg", "Er", "Mg", "Mg", "Mg", "Er", "Mg", "Er", "Mg", "Mg", "Mg", "Er", "Mg", "Er"], "cartesian_positions_angstrom": [[0.113, 2.061, -15.044], [-1.302, 4.86, -15.01], [3.102, 2.218, -14.978], [-0.447, 1.24, -13.255], [1.625, 5.003, -12.659], [-1.496, 2.865, -12.552], [1.436, 1.062, -12.176], [3.17, 0.019, -10.652], [1.551, 2.708, -10.578], [3.141, 5.439, -10.585], [-1.573, 2.745, -10.492], [-1.558, 4.532, -9.87], [3.176, 1.835, -9.868], [1.563, 4.513, -9.827], [-0.054, 1.827, -9.826], [3.145, 1.816, -7.898], [-1.566, 4.552, -7.899], [1.571, 4.537, -7.891], [-0.002, 1.813, -7.878], [4.715, 2.731, -7.318], [-3.139, 5.447, -7.314], [3.143, 0.007, -7.312], [1.574, 2.716, -7.312], [-0.0, -0.002, -5.425], [-1.574, 2.727, -5.427], [3.147, 0.001, -5.423], [1.573, 2.724, -5.424], [1.573, 4.54, -4.755], [3.147, 1.818, -4.755], [-1.572, 4.541, -4.755], [-0.001, 1.816, -4.758], [1.573, 4.54, -2.798], [3.145, 1.816, -2.798], [-1.573, 4.54, -2.798], [0.0, 1.816, -2.798], [0.0, 0.0, -2.226], [-1.573, 2.724, -2.226], [3.145, 0.0, -2.226], [1.573, 2.724, -2.226], [0.0, 0.0, -0.334], [-1.573, 2.724, -0.334], [3.145, 0.0, -0.334], [1.573, 2.724, -0.334], [1.573, 4.54, 0.334], [3.145, 1.816, 0.334], [-1.573, 4.54, 0.334], [0.0, 1.816, 0.334], [1.573, 4.54, 2.3], [3.145, 1.816, 2.3], [-1.573, 4.54, 2.3], [0.0, 1.816, 2.3], [0.0, 0.0, 2.872], [-1.573, 2.724, 2.872], [3.145, 0.0, 2.872], [1.573, 2.724, 2.872], [-0.002, -0.007, 4.771], [-1.58, 2.723, 4.765], [3.143, -0.005, 4.75], [1.581, 2.719, 4.763], [1.556, 4.536, 5.426], [3.148, 1.796, 5.444], [-1.562, 4.539, 5.436], [-0.0, 1.821, 5.414], [3.124, 5.432, 7.873], [4.71, 2.728, 8.018], [1.603, 2.704, 7.978], [0.002, 1.815, 7.375], [-1.56, 4.542, 7.405], [1.547, 4.528, 7.388], [3.159, 1.759, 7.401], [0.003, 5.407, 8.14], [1.002, -0.294, 10.856], [-0.006, 5.285, 10.068], [4.147, 1.672, 10.863], [-0.029, 1.545, 11.452], [3.079, 3.397, 11.88], [1.014, 3.425, 10.953], [-0.06, 1.358, 13.445], [3.127, 3.207, 13.977], [-0.018, 3.139, 15.792], [1.583, 0.341, 15.704], [4.625, 0.352, 15.732], [3.075, 3.048, 17.502], [-0.032, 1.21, 18.122], [-0.028, 4.859, 18.666], [3.108, 4.763, 20.458], [1.584, 2.136, 20.488], [4.628, 2.131, 20.46], [-0.024, 4.802, 22.264], [-0.054, 1.168, 22.834], [3.167, 2.997, 23.409]]}}], "notes_on_the_results": {"notes": ["in cell 1 the two interfaces together hold much more N than the semiconductor's formula gives, as the search could add and remove atoms; a real contact with less N to draw on could have another barrier", "a negative interface energy may mean that the two crystals gain by reacting, or may come from where a free chemical potential was put in its range. The barrier is that of the arrangements found, and another search could give a different one", "the search could add or remove atoms at the chemical potentials given, as if from a reservoir, and the interface energy includes what that gained; had the two crystals been their only source, with pure elements left over or the alloy's proportions shifted, the same cells would give 0.10 J/m², or less if those elements reacted in turn", "the bulk lattices, and any relaxation that isn't's, with its printed forces, are from older builds, which hold a lanthanide's 4f shell in the core by other PAW files: pslibrary's, with an added f projector"]}, "run_times": ["structure search with the learned potential PET-MAD (91 atoms): 545 s on 16 vCPUs (AMD EPYC).", "r²SCAN relaxation in our DFT code (91 atoms): 507 s on 16 vCPUs (Intel Xeon).", "r²SCAN single point of a contact's cell in our DFT code (91 atoms): 82 s on 16 vCPUs (AMD EPYC).", "r²SCAN single point of the bulk semiconductor in our DFT code (4 atoms): 4 s on 16 vCPUs (AMD EPYC).", "r²SCAN single points of the bulk references in our DFT code, 3 runs (2 to 12 atoms): 5 to 15 s each on 8 vCPUs (AMD EPYC, Intel Xeon).", "r²SCAN single points of the bulk references in our DFT code, 4 runs (1 to 4 atoms): 4 to 7 s each on 16 vCPUs (AMD EPYC, Intel Xeon)."]}